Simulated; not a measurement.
{"material": "amorphous SiO₂/largely crystalline HfO₂ with an oxide layer of 75% In and 25% Lu", "family": "dipole layers between amorphous silica and largely crystalline hafnia", "design": {"dopant": "In", "codopant": "Lu", "share": 25}, "added_cations_1e14_per_cm2": {"In": 5.44, "Lu": 1.81}, "method": "Learned potentials made this structure. NEP89 quenched the two films, and PET-MAD relaxed them, and then, with every mass set to 25 u, melted the middle of the stack at 5000 K, held it at 3200 K for 4.5 ps, cooled it to 1400 K in 9 ps and then to 100 K, and relaxed it. r²SCAN at 500 eV (PAW, Γ point, dipole correction) then relaxed it for up to 12 steps, towards 0.12 eV/Å. Atoms tagged 0 stayed where the potentials put them, and those tagged 2 moved as one body. The undoped stacks' and crystalline oxides' values were calculated beforehand in the DFT code, with the same PAW files. A threshold shift is the vacuum step of a blank, which is the same stack with a layer of HfO₂, less this stack's.", "check_against_measurements": "This method missed its check: for six elements, differences between mean shifts were 0.32 V off, where 0.25 was allowed and predicting no change gives 0.44. That supports a large change's direction, and not its size. The other quantities are unchecked. No measured shift was compared for In. No measured shift was compared for Lu.", "limits": "There is no silicon channel, gate metal or fixed charge, and the layer was put at the interface by hand. The potentials have no explicit long-range electrostatics. PET-MAD's energies favour large dipoles more than r²SCAN's do, so it probably exaggerates differences between layers. The slab's free faces can set its gap. The melt's height is fixed by an assumed volume for each oxide, which the added thickness mostly repeats.", "note": "This is one small glass. Its step scatters from glass to glass by 0.6 to 1.2 V, depending on the layer, so only the mean of many is a prediction. A state's shares are as the DFT code divides it among the atoms, and another division would give other shares.", "zero_of_the_shifts": "The blank only adds HfO₂ to HfO₂, which should shift nothing, yet its vacuum step lies 0.26 ± 0.05 V from that of the stack with no layer, for an unknown cause. So the zero of these shifts is unsure by about that much, and those from the blank were mostly more negative than the measured ones. This layer's mean shift is negative from the blank and positive from the stack with no layer, so the calculation doesn't show which way it moves a threshold.", "threshold_shift_of_all_cells_V": {"mean": -0.205, "standard_error": 0.072, "cells": 127, "mean_from_the_stack_with_no_layer": 0.057}, "r2SCAN": {"vacuum_step_hafnia_less_silica_eV": -1.374, "slab_gap_eV": 3.328, "highest_filled_state_shares": {"Si": 0.03, "O": 0.96, "Hf": 0.0, "In": 0.01, "Lu": 0.0}, "lowest_empty_state_shares": {"Si": 0.02, "O": 0.55, "Hf": 0.09, "In": 0.32, "Lu": 0.01}, "threshold_shift_V": 0.413, "largest_force_left_eV_per_angstrom": 0.897, "dopants": {"In": {"effective_coordination_number": 4.7, "oxygen_bond_angstrom": 2.125, "share_of_its_oxygens_on_Si": 0.58, "share_of_its_oxygens_on_Hf": 0.58}, "Lu": {"effective_coordination_number": 4.54, "oxygen_bond_angstrom": 2.18, "share_of_its_oxygens_on_Si": 0.45, "share_of_its_oxygens_on_Hf": 0.64}}, "Si_O_Si_bridges": 37, "oxygens_on_one_Si": 21, "O_O_bonds": 0}, "structure_from_the_learned_potentials": {"cell_angstrom": [10.5, 10.5, 29.0], "elements": "Si O Si O O Si Si O Si O O O O Si O Si O O O O Si O Si O O Si Si Si O O O O Si O O Si O O O Si O O O Si O Si O O O O O O O Si Si O O O O O O O Si Si Si O Si O O Si O O Hf Hf Hf Hf Hf O O O Hf Hf O Hf Hf O O O O O O Hf O O O O O O Hf Hf O Hf O O O O O O Hf O O O Hf O Hf O Hf Hf O O O O O Hf O Hf O O O O O Hf Hf O Hf Hf O O O O O O O O O O In In O Lu In O O Lu O O O In In In O O O O", "tags": "11110010100100000000010111100001010100101010001010110011000111111111001122212222211122112112121211111212111212122212112122121212122112212111212211111111111111111111", "positions_angstrom": [[7.854, 5.141, 9.011], [10.169, 8.185, 12.368], [3.318, 1.141, 14.258], [9.85, 4.628, 15.538], [0.617, 8.298, 5.898], [5.634, 7.336, 8.579], [4.633, 4.704, 12.457], [6.863, 6.361, 9.029], [8.574, 4.031, 14.742], [8.092, 10.269, 7.975], [0.619, 5.64, 6.034], [5.06, 7.976, 9.932], [3.835, 1.949, 5.408], [0.667, 4.243, 6.864], [4.625, 6.351, 7.753], [8.202, 0.136, 6.38], [4.425, 3.103, 7.65], [7.179, 9.641, 5.568], [0.771, 4.534, 8.463], [8.822, 2.155, 8.609], [4.677, 1.736, 8.488], [2.999, 1.248, 12.644], [8.435, 2.931, 7.242], [9.852, 8.245, 9.507], [8.468, 4.817, 13.311], [4.17, 8.684, 13.823], [4.082, 1.926, 11.548], [1.352, 7.004, 6.494], [7.817, 1.752, 6.257], [5.42, 7.312, 5.407], [9.778, 3.491, 6.542], [0.869, 6.015, 10.662], [3.579, 0.453, 6.051], [3.802, 4.94, 13.84], [2.006, 3.444, 6.432], [5.526, 7.519, 11.436], [9.753, 10.49, 5.9], [1.272, 7.04, 8.128], [5.08, 8.671, 12.479], [5.799, 8.831, 5.973], [7.11, 7.349, 11.514], [2.869, 7.014, 5.946], [2.106, 0.823, 15.393], [7.788, 0.97, 9.023], [6.238, 1.427, 8.812], [0.658, 9.84, 6.396], [7.824, 4.655, 10.534], [2.009, 0.063, 5.841], [9.287, 5.834, 8.744], [0.725, 9.852, 8.005], [7.976, 0.217, 10.489], [10.045, 0.958, 16.41], [3.978, 0.544, 7.629], [3.627, 3.347, 6.254], [2.302, 4.674, 14.409], [1.893, 8.721, 10.285], [5.976, 8.555, 7.566], [4.214, 4.76, 5.655], [7.401, 4.099, 7.765], [4.652, 6.161, 11.725], [1.679, 7.991, 16.228], [3.901, 1.674, 9.934], [7.692, 4.098, 12.044], [0.339, 5.89, 9.194], [9.63, 8.974, 13.668], [8.778, 2.434, 14.462], [0.829, 8.688, 9.137], [0.032, 10.268, 14.122], [4.566, 9.791, 5.49], [4.319, 6.324, 6.15], [8.242, 2.625, 11.865], [5.497, 1.387, 12.046], [6.901, 4.454, 22.062], [9.488, 2.701, 23.16], [4.238, 9.704, 23.153], [10.496, 6.192, 19.47], [9.49, 9.701, 23.158], [8.341, 0.955, 23.586], [5.492, 6.202, 21.577], [2.77, 6.203, 21.772], [1.654, 4.454, 22.064], [5.43, 6.053, 19.476], [4.273, 2.322, 14.762], [0.02, 2.704, 19.412], [9.487, 6.2, 23.159], [5.532, 4.457, 23.536], [9.368, 4.518, 19.626], [6.718, 4.415, 19.855], [0.282, 7.956, 23.526], [3.856, 6.486, 18.298], [6.719, 6.16, 17.949], [1.654, 7.954, 22.056], [6.16, 4.226, 12.633], [8.34, 4.454, 23.588], [1.454, 2.862, 17.994], [0.281, 4.45, 23.534], [1.312, 6.154, 17.915], [9.346, 0.86, 19.342], [2.574, 7.996, 18.014], [0.414, 9.633, 16.064], [4.164, 4.379, 19.644], [6.903, 7.949, 22.058], [1.685, 3.244, 14.015], [2.767, 2.706, 21.776], [9.421, 9.382, 17.532], [8.198, 9.528, 13.16], [4.127, 9.405, 17.882], [0.243, 2.696, 21.578], [2.698, 4.494, 18.17], [8.022, 6.2, 21.766], [1.548, 7.997, 19.818], [5.488, 2.712, 21.577], [6.904, 0.954, 22.058], [2.767, 9.705, 21.765], [0.032, 9.731, 19.455], [5.53, 0.956, 23.525], [8.357, 0.977, 17.487], [5.505, 9.899, 19.474], [8.341, 7.947, 23.586], [9.196, 2.842, 17.812], [8.017, 2.706, 21.771], [3.091, 7.958, 23.583], [4.176, 0.99, 19.494], [4.238, 2.706, 23.162], [6.288, 7.957, 19.906], [1.652, 0.954, 22.058], [4.242, 10.258, 14.425], [3.091, 0.952, 23.584], [2.254, 4.91, 16.057], [0.24, 9.705, 21.572], [5.532, 7.954, 23.529], [0.483, 6.232, 15.894], [5.336, 2.68, 19.426], [3.09, 4.457, 23.593], [4.239, 6.204, 23.162], [7.993, 4.47, 18.058], [5.49, 9.7, 21.57], [6.785, 0.841, 15.974], [4.945, 8.005, 15.1], [9.312, 6.222, 17.625], [0.247, 6.199, 21.579], [1.427, 4.514, 19.905], [0.281, 0.949, 23.532], [8.014, 9.701, 21.776], [9.425, 7.956, 19.755], [2.679, 8.278, 13.456], [1.584, 7.427, 11.985], [0.283, 1.983, 14.721], [6.654, 0.962, 19.951], [7.394, 0.951, 12.534], [8.536, 8.66, 10.998], [7.322, 4.168, 15.835], [4.101, 2.905, 17.602], [2.671, 1.125, 18.011], [9.841, 8.05, 15.052], [1.302, 5.93, 14.007], [6.73, 2.683, 17.936], [5.575, 9.633, 16.142], [7.997, 7.858, 18.189], [5.742, 2.74, 16.035], [6.851, 9.629, 17.895], [1.341, 0.988, 19.909], [3.872, 3.555, 11.63], [1.43, 9.848, 17.919]]}, "structure_after_r2SCAN": {"cell_angstrom": [10.5, 10.5, 29.0], "elements": "Si O Si O O Si Si O Si O O O O Si O Si O O O O Si O Si O O Si Si Si O O O O Si O O Si O O O Si O O O Si O Si O O O O O O O Si Si O O O O O O O Si Si Si O Si O O Si O O Hf Hf Hf Hf Hf O O O Hf Hf O Hf Hf O O O O O O Hf O O O O O O Hf Hf O Hf O O O O O O Hf O O O Hf O Hf O Hf Hf O O O O O Hf O Hf O O O O O Hf Hf O Hf Hf O O O O O O O O O O In In O Lu In O O Lu O O O In In In O O O O", "tags": "11110010100100000000010111100001010100101010001010110011000111111111001122212222211122112112121211111212111212122212112122121212122112212111212211111111111111111111", "positions_angstrom": [[7.744, 5.043, 9.114], [10.367, 8.809, 12.157], [3.458, 1.513, 14.011], [9.716, 5.724, 15.289], [0.617, 8.298, 5.898], [5.634, 7.336, 8.579], [4.748, 4.898, 12.421], [6.863, 6.361, 9.029], [8.521, 4.907, 14.639], [8.092, 10.269, 7.975], [0.619, 5.64, 6.034], [5.15, 8.057, 9.928], [3.835, 1.949, 5.408], [0.667, 4.243, 6.864], [4.625, 6.351, 7.753], [8.202, 0.136, 6.38], [4.425, 3.103, 7.65], [7.179, 9.641, 5.568], [0.771, 4.534, 8.463], [8.822, 2.155, 8.609], [4.677, 1.736, 8.488], [2.98, 1.715, 12.463], [8.435, 2.931, 7.242], [9.969, 8.077, 9.451], [8.494, 5.129, 13.02], [4.355, 9.078, 13.627], [4.078, 2.259, 11.352], [1.352, 7.004, 6.494], [7.817, 1.752, 6.257], [5.42, 7.312, 5.407], [9.778, 3.491, 6.542], [0.98, 6.048, 10.706], [3.579, 0.453, 6.051], [3.791, 5.232, 13.679], [2.006, 3.444, 6.432], [5.791, 7.703, 11.386], [9.753, 10.49, 5.9], [1.272, 7.04, 8.128], [5.423, 8.909, 12.405], [5.799, 8.831, 5.973], [7.366, 7.502, 11.367], [2.869, 7.014, 5.946], [2.296, 1.151, 15.093], [7.788, 0.97, 9.023], [6.238, 1.427, 8.812], [0.658, 9.84, 6.396], [7.442, 4.323, 10.548], [2.009, 0.063, 5.841], [9.242, 5.62, 9.138], [0.725, 9.852, 8.005], [7.989, 0.344, 10.516], [10.505, 1.848, 16.04], [3.978, 0.544, 7.629], [3.627, 3.347, 6.254], [2.254, 5.174, 14.171], [2.068, 8.729, 10.101], [5.976, 8.555, 7.566], [4.214, 4.76, 5.655], [7.401, 4.099, 7.765], [5.036, 6.326, 11.767], [1.931, 8.77, 15.888], [3.777, 1.825, 9.832], [7.646, 4.062, 12.122], [0.34, 5.854, 9.295], [9.715, 9.517, 13.45], [8.729, 3.304, 14.94], [0.91, 8.641, 9.058], [-0.073, 10.98, 13.762], [4.566, 9.791, 5.49], [4.319, 6.324, 6.15], [8.337, 2.63, 12.379], [5.51, 1.738, 11.772], [7.173, 5.379, 21.664], [9.76, 3.626, 22.763], [4.51, 10.628, 22.756], [10.792, 7.139, 19.123], [9.762, 10.626, 22.76], [8.614, 1.88, 23.188], [5.764, 7.127, 21.18], [3.042, 7.128, 21.375], [1.926, 5.379, 21.667], [5.722, 6.953, 19.067], [4.256, 2.726, 14.681], [0.286, 3.612, 19.026], [9.76, 7.125, 22.762], [5.804, 5.382, 23.139], [9.656, 5.463, 19.256], [7.017, 5.286, 19.35], [0.554, 8.881, 23.129], [4.141, 7.337, 17.924], [7.037, 7.156, 17.576], [1.927, 8.879, 21.659], [6.165, 4.215, 12.882], [8.612, 5.379, 23.191], [1.764, 3.728, 17.691], [0.553, 5.374, 23.137], [1.618, 7.014, 17.582], [9.608, 1.81, 18.822], [2.853, 8.85, 17.649], [0.697, 10.436, 15.709], [4.481, 5.256, 19.288], [7.176, 8.874, 21.661], [1.526, 3.821, 13.726], [3.039, 3.631, 21.379], [9.658, 10.305, 17.12], [8.154, 9.683, 13.162], [4.406, 10.231, 17.522], [0.515, 3.621, 21.181], [2.989, 5.36, 17.854], [8.294, 7.125, 21.369], [1.834, 8.858, 19.454], [5.761, 3.637, 21.18], [7.177, 1.879, 21.661], [3.039, 10.63, 21.368], [0.278, 10.694, 19.063], [5.803, 1.88, 23.128], [8.674, 1.99, 16.904], [5.784, 10.845, 19.08], [8.613, 8.872, 23.188], [9.493, 3.83, 17.434], [8.289, 3.631, 21.374], [3.363, 8.883, 23.186], [4.446, 1.904, 18.986], [4.51, 3.63, 22.765], [6.582, 8.891, 19.508], [1.924, 1.879, 21.661], [4.519, 10.732, 13.963], [3.363, 1.877, 23.187], [2.263, 5.548, 15.766], [0.512, 10.63, 21.175], [5.804, 8.879, 23.132], [0.68, 7.047, 15.664], [5.654, 3.561, 18.956], [3.363, 5.382, 23.196], [4.512, 7.129, 22.765], [8.322, 5.46, 17.65], [5.762, 10.625, 21.172], [6.95, 1.438, 15.109], [4.983, 8.562, 15.048], [9.62, 7.188, 17.338], [0.519, 7.124, 21.182], [1.716, 5.432, 19.547], [0.553, 1.874, 23.135], [8.286, 10.626, 21.379], [9.7, 8.914, 19.397], [2.901, 8.698, 13.155], [1.664, 7.686, 11.864], [0.016, 2.556, 14.028], [6.906, 1.899, 19.599], [7.111, 1.009, 12.782], [8.685, 8.886, 10.82], [7.199, 5.204, 15.548], [4.412, 3.866, 17.189], [2.928, 1.984, 17.48], [10.151, 8.734, 14.823], [1.377, 6.497, 13.71], [7.025, 3.322, 17.392], [5.809, 10.301, 15.808], [8.263, 8.864, 17.842], [5.925, 3.46, 15.536], [7.118, 10.686, 17.49], [1.596, 1.87, 19.514], [4.024, 3.898, 11.399], [1.695, 10.667, 17.571]]}, "run_times": ["melt and quench of 2 cells with the learned potential PET-MAD, 64 runs (164 atoms): 2,206 to 5,253 s each on 4 vCPUs (AMD EPYC, Intel Xeon).", "r²SCAN relaxation, 128 runs (164 atoms): 121 to 874 s each on 16 vCPUs (AMD EPYC, Intel Xeon).", "HSE06 single point, 4 runs (164 atoms): 380 to 559 s each on 16 vCPUs (AMD EPYC)."]}